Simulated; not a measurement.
{"series": "The ions of Zr(O)X2, in the gas", "what_changes": "the ligand X", "about": "These values are gathered from the members' own records, and the series may have further members that aren't given here. A pair of members is compared in the methods that have both. The methods disagree on it if two put it in opposite orders, each by more than any stated margin, and it's otherwise too close to tell if one is within that margin. Signs are counted likewise. A percentage is null where the mean size is within the margin. Agreement between methods doesn't show that they're right.", "quantities": [{"quantity": "the vertical ionisation energy, in eV", "methods_and_checks": ["Single points in PySCF, in a triple-zeta basis with diffuse functions (quadruple zeta for CCSD(T)), on ωB97X-D3(BJ) structures, with a shared spin–orbit shift and, unless the value is vertical, zero-point energy. A member may never have been made. The check that follows covers only the members that are marked as within it. On 24 measured vertical ionisation energies of transition metals' compounds (d⁰ and d¹⁰ halides and oxides, metallocenes and two carbonyls), ωB97M-V is off by a mean of 0.22 eV (2.3%), which passes the limit of 5% that was set beforehand, as do its trends."], "members": [{"member": "Zr(O)H2 (X = H)", "ωB97M-V": 10.32, "PBE0-D3(BJ)": 10.02, "r²SCAN-D4": 9.86, "B2GP-PLYP-D3(BJ)": 10.05, "CCSD(T)": 10.16}, {"member": "ZrOF2 (X = F)", "ωB97M-V": 11.34, "PBE0-D3(BJ)": 11.23, "r²SCAN-D4": 11.13, "B2GP-PLYP-D3(BJ)": 11.61, "CCSD(T)": 11.61}, {"member": "ZrOCl2 (X = Cl)", "ωB97M-V": 11.41, "PBE0-D3(BJ)": 11.04, "r²SCAN-D4": 10.79, "B2GP-PLYP-D3(BJ)": 11.69, "CCSD(T)": 11.6}, {"member": "ZrOBr2 (X = Br)", "note": "In B2GP-PLYP-D3(BJ), ZrOBr2⁺ at the neutral's structure slid away from the electronic state that it started in.", "ωB97M-V": 10.92, "PBE0-D3(BJ)": 10.48, "r²SCAN-D4": 10.24, "B2GP-PLYP-D3(BJ)": 11.34, "CCSD(T)": 10.99}, {"member": "ZrOI2 (X = I)", "ωB97M-V": 9.9, "PBE0-D3(BJ)": 9.53, "r²SCAN-D4": 9.36, "B2GP-PLYP-D3(BJ)": 9.78, "CCSD(T)": 9.84}, {"member": "ZrO(OH)2 (X = OH, hydroxo)", "ωB97M-V": 10.51, "PBE0-D3(BJ)": 10.34, "r²SCAN-D4": 10.12, "B2GP-PLYP-D3(BJ)": 10.72, "CCSD(T)": 10.67}], "agreement": {"margin": 0.05, "all methods": {"on_each_member's_sign": {"agree": 6, "disagree": 0}, "on_each_pair's_order": {"agree": 14, "disagree": 1}}, "PBE0-D3(BJ) against ωB97M-V": {"on_each_member's_sign": {"agree": 6, "disagree": 0}, "on_each_pair's_order": {"agree": 14, "disagree": 1}, "mean_difference": -0.293, "mean_absolute_difference_as_percent_of_the_mean_size": 2.7, "mean_absolute_difference_in_changes_between_members_as_percent_of_their_mean_size": 21.1}, "r²SCAN-D4 against ωB97M-V": {"on_each_member's_sign": {"agree": 6, "disagree": 0}, "on_each_pair's_order": {"agree": 14, "disagree": 1}, "mean_difference": -0.483, "mean_absolute_difference_as_percent_of_the_mean_size": 4.5, "mean_absolute_difference_in_changes_between_members_as_percent_of_their_mean_size": 28.3}, "B2GP-PLYP-D3(BJ) against ωB97M-V": {"on_each_member's_sign": {"agree": 6, "disagree": 0}, "on_each_pair's_order": {"agree": 15, "disagree": 0}, "mean_difference": 0.132, "mean_absolute_difference_as_percent_of_the_mean_size": 2.4, "mean_absolute_difference_in_changes_between_members_as_percent_of_their_mean_size": 42.7}, "CCSD(T) against ωB97M-V": {"on_each_member's_sign": {"agree": 6, "disagree": 0}, "on_each_pair's_order": {"agree": 14, "disagree": 0, "too_close_to_tell": 1}, "mean_difference": 0.0783, "mean_absolute_difference_as_percent_of_the_mean_size": 1.4, "mean_absolute_difference_in_changes_between_members_as_percent_of_their_mean_size": 27.1}}}, {"quantity": "the adiabatic ionisation energy, in eV", "methods_and_checks": ["Single points in PySCF, in a triple-zeta basis with diffuse functions (quadruple zeta for CCSD(T)), on ωB97X-D3(BJ) structures, with a shared spin–orbit shift and, unless the value is vertical, zero-point energy. A member may never have been made. Each ion has the lowest form that any start reached. Other isomers weren't searched for, and may lie lower. The check that follows covers only the members that are marked as within it. On 23 measured adiabatic ionisation energies of transition metals' compounds (small oxides, carbonyls, Cp compounds and three monofluorides), ωB97M-V is off by a mean of 0.22 eV (2.9%), which passes the limit of 5% that was set beforehand, as do its trends."], "members": [{"member": "Zr(O)H2 (X = H)", "note": "Zr(O)H2⁺ has 1 new O–H contact at a bonding distance (0.96 Å). So this value isn't comparable with an intact ion's.", "ωB97M-V": 7.35, "PBE0-D3(BJ)": 7.33, "r²SCAN-D4": 7.43, "B2GP-PLYP-D3(BJ)": 7.54, "CCSD(T)": 7.56}, {"member": "ZrOF2 (X = F)", "ωB97M-V": 10.46, "PBE0-D3(BJ)": 10.38, "r²SCAN-D4": 10.32, "B2GP-PLYP-D3(BJ)": 10.69, "CCSD(T)": 10.69}, {"member": "ZrOCl2 (X = Cl)", "ωB97M-V": 10.61, "PBE0-D3(BJ)": 10.43, "r²SCAN-D4": 10.34, "B2GP-PLYP-D3(BJ)": 10.8, "CCSD(T)": 10.81}, {"member": "ZrOBr2 (X = Br)", "ωB97M-V": 10.09, "PBE0-D3(BJ)": 9.92, "r²SCAN-D4": 9.9, "B2GP-PLYP-D3(BJ)": 10.03, "CCSD(T)": 10.16}, {"member": "ZrOI2 (X = I)", "ωB97M-V": 9.22, "PBE0-D3(BJ)": 9.06, "r²SCAN-D4": 9.05, "B2GP-PLYP-D3(BJ)": 9.11, "CCSD(T)": 9.25}, {"member": "ZrO(OH)2 (X = OH, hydroxo)", "ωB97M-V": 9.34, "PBE0-D3(BJ)": 9.24, "r²SCAN-D4": 9.22, "B2GP-PLYP-D3(BJ)": 9.54, "CCSD(T)": 9.56}], "agreement": {"margin": 0.05, "all methods": {"on_each_member's_sign": {"agree": 6, "disagree": 0}, "on_each_pair's_order": {"agree": 14, "disagree": 0, "too_close_to_tell": 1}}, "PBE0-D3(BJ) against ωB97M-V": {"on_each_member's_sign": {"agree": 6, "disagree": 0}, "on_each_pair's_order": {"agree": 14, "disagree": 0, "too_close_to_tell": 1}, "mean_difference": -0.118, "mean_absolute_difference_as_percent_of_the_mean_size": 1.2, "mean_absolute_difference_in_changes_between_members_as_percent_of_their_mean_size": 5.4}, "r²SCAN-D4 against ωB97M-V": {"on_each_member's_sign": {"agree": 6, "disagree": 0}, "on_each_pair's_order": {"agree": 14, "disagree": 0, "too_close_to_tell": 1}, "mean_difference": -0.135, "mean_absolute_difference_as_percent_of_the_mean_size": 1.7, "mean_absolute_difference_in_changes_between_members_as_percent_of_their_mean_size": 9.6}, "B2GP-PLYP-D3(BJ) against ωB97M-V": {"on_each_member's_sign": {"agree": 6, "disagree": 0}, "on_each_pair's_order": {"agree": 15, "disagree": 0}, "mean_difference": 0.107, "mean_absolute_difference_as_percent_of_the_mean_size": 1.7, "mean_absolute_difference_in_changes_between_members_as_percent_of_their_mean_size": 11.9}, "CCSD(T) against ωB97M-V": {"on_each_member's_sign": {"agree": 6, "disagree": 0}, "on_each_pair's_order": {"agree": 15, "disagree": 0}, "mean_difference": 0.16, "mean_absolute_difference_as_percent_of_the_mean_size": 1.7, "mean_absolute_difference_in_changes_between_members_as_percent_of_their_mean_size": 7.0}}}, {"quantity": "the adiabatic electron affinity, in eV", "methods_and_checks": ["Single points in PySCF, in a triple-zeta basis with diffuse functions (quadruple zeta for CCSD(T)), on ωB97X-D3(BJ) structures, with a shared spin–orbit shift and, unless the value is vertical, zero-point energy. A member may never have been made. Each ion has the lowest form that any start reached. Other isomers weren't searched for, and may lie lower. The check that follows covers only the members that are marked as within it. On 36 measured adiabatic electron affinities of transition metals' compounds (mostly oxides and carbonyls, with only two halides), ωB97M-V is off by a mean of 0.20 eV (9.8%), which passes the limit of 12% that was set beforehand, as do its trends."], "members": [{"member": "Zr(O)H2 (X = H)", "note": "It's within the check.", "ωB97M-V": 1.31, "PBE0-D3(BJ)": 1.38, "r²SCAN-D4": 1.44, "B2GP-PLYP-D3(BJ)": 1.32, "CCSD(T)": 1.39}, {"member": "ZrOF2 (X = F)", "ωB97M-V": 1.54, "PBE0-D3(BJ)": 1.64, "r²SCAN-D4": 1.66, "B2GP-PLYP-D3(BJ)": 1.62, "CCSD(T)": 1.66}, {"member": "ZrOCl2 (X = Cl)", "ωB97M-V": 2.01, "PBE0-D3(BJ)": 2.05, "r²SCAN-D4": 2.11, "B2GP-PLYP-D3(BJ)": 2.03, "CCSD(T)": 2.06}, {"member": "ZrOBr2 (X = Br)", "ωB97M-V": 2.12, "PBE0-D3(BJ)": 2.15, "r²SCAN-D4": 2.21, "B2GP-PLYP-D3(BJ)": 2.11, "CCSD(T)": 2.17}, {"member": "ZrOI2 (X = I)", "ωB97M-V": 2.3, "PBE0-D3(BJ)": 2.29, "r²SCAN-D4": 2.34, "B2GP-PLYP-D3(BJ)": 2.22, "CCSD(T)": 2.3}, {"member": "ZrO(OH)2 (X = OH, hydroxo)", "ωB97M-V": 1.0, "PBE0-D3(BJ)": 1.12, "r²SCAN-D4": 1.17, "B2GP-PLYP-D3(BJ)": 1.09, "CCSD(T)": 1.16}], "agreement": {"margin": 0.05, "all methods": {"on_each_member's_sign": {"agree": 6, "disagree": 0}, "on_each_pair's_order": {"agree": 15, "disagree": 0}}, "PBE0-D3(BJ) against ωB97M-V": {"on_each_member's_sign": {"agree": 6, "disagree": 0}, "on_each_pair's_order": {"agree": 15, "disagree": 0}, "mean_difference": 0.0583, "mean_absolute_difference_as_percent_of_the_mean_size": 3.6, "mean_absolute_difference_in_changes_between_members_as_percent_of_their_mean_size": 9.5}, "r²SCAN-D4 against ωB97M-V": {"on_each_member's_sign": {"agree": 6, "disagree": 0}, "on_each_pair's_order": {"agree": 15, "disagree": 0}, "mean_difference": 0.108, "mean_absolute_difference_as_percent_of_the_mean_size": 6.3, "mean_absolute_difference_in_changes_between_members_as_percent_of_their_mean_size": 8.4}, "B2GP-PLYP-D3(BJ) against ωB97M-V": {"on_each_member's_sign": {"agree": 6, "disagree": 0}, "on_each_pair's_order": {"agree": 15, "disagree": 0}, "mean_difference": 0.0183, "mean_absolute_difference_as_percent_of_the_mean_size": 2.8, "mean_absolute_difference_in_changes_between_members_as_percent_of_their_mean_size": 12.0}, "CCSD(T) against ωB97M-V": {"on_each_member's_sign": {"agree": 6, "disagree": 0}, "on_each_pair's_order": {"agree": 15, "disagree": 0}, "mean_difference": 0.0767, "mean_absolute_difference_as_percent_of_the_mean_size": 4.5, "mean_absolute_difference_in_changes_between_members_as_percent_of_their_mean_size": 11.1}}}, {"quantity": "the peak of the total cross section for ionisation by electrons, in Å²", "methods_and_checks": ["The binary-encounter-Bethe (BEB) model, on PySCF's Hartree–Fock orbitals with its threshold moved to DFT's ionisation energy, or on G₀W₀'s levels from ωB97X-D3(BJ). Both have core potentials beyond Ne. On 1 measured peak cross section of a transition metal's compound, BEB on Hartree–Fock's levels is off by 0.30 Å² (2.0%), but that is too few to judge."], "members": [{"member": "Zr(O)H2 (X = H)", "BEB on Hartree–Fock's levels": 6.97, "BEB on G₀W₀'s levels": 7.77}, {"member": "ZrOF2 (X = F)", "BEB on Hartree–Fock's levels": 7.08, "BEB on G₀W₀'s levels": 8.35}, {"member": "ZrOCl2 (X = Cl)", "BEB on Hartree–Fock's levels": 11.3, "BEB on G₀W₀'s levels": 12.6}, {"member": "ZrOBr2 (X = Br)", "BEB on Hartree–Fock's levels": 12.7, "BEB on G₀W₀'s levels": 14.2}, {"member": "ZrOI2 (X = I)", "BEB on Hartree–Fock's levels": 15.1, "BEB on G₀W₀'s levels": 16.8}, {"member": "ZrO(OH)2 (X = OH, hydroxo)", "BEB on Hartree–Fock's levels": 9.14, "BEB on G₀W₀'s levels": 10.7}], "agreement": {"BEB on G₀W₀'s levels against BEB on Hartree–Fock's levels": {"on_each_member's_sign": {"agree": 6, "disagree": 0}, "on_each_pair's_order": {"agree": 15, "disagree": 0}, "mean_difference": 1.35, "mean_absolute_difference_as_percent_of_the_mean_size": 13.1, "mean_absolute_difference_in_changes_between_members_as_percent_of_their_mean_size": 9.3}}}, {"quantity": "the mean static electronic polarisability, in Å³", "methods_and_checks": ["ωB97M-V without its VV10 term, in PySCF, with all electrons in x2c-TZVPPall and diffuse functions. The polarisability is the electronic part alone, from the dipole in small static fields. The check that follows covers only the members that are marked as within it. On 16 measured polarisabilities (of hydrides, halides, three metallocenes and OsO4), ωB97M-V is off by a mean of 0.31 Å³ (3.6%), which passes the limit of 6% that was set beforehand, as do its trends."], "members": [{"member": "Zr(O)H2 (X = H)", "ωB97M-V": 7.0}, {"member": "ZrOF2 (X = F)", "ωB97M-V": 5.28}, {"member": "ZrOCl2 (X = Cl)", "ωB97M-V": 9.97}, {"member": "ZrOBr2 (X = Br)", "ωB97M-V": 12.4}, {"member": "ZrOI2 (X = I)", "ωB97M-V": 16.7}, {"member": "ZrO(OH)2 (X = OH, hydroxo)", "ωB97M-V": 7.1}]}]}